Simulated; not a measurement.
{"formula": "TlSbTe2", "space_group": "R-3m", "property": "dielectric response", "method": {"name": "r²SCAN perturbation theory for the field, and r²SCAN+rVV10 finite displacements for the vibrations, at 0 K", "program": "dft", "known_error": "In our tests against measurements, in r²SCAN, electronic permittivities were typically 5% off (81 crystals)."}, "notes": ["The remaining notes are on the crystal's structure and ground state.", "The ground state's two gaps alone don't show whether spin–orbit coupling has inverted the bands.", "Without spin–orbit coupling, a narrow gap in r²SCAN+rVV10 of a compound of Sb, Te, Hg or Tl can be too wide as well as too narrow.", "With spin–orbit coupling a gap in r²SCAN+rVV10 is usually too narrow, unless the bands are inverted, so it needn't be nearer the real one than the gap without."], "caution": "Some of these results are doubtful; see the notes after them.", "values": {"static_permittivity": null, "electronic_permittivity": null, "ionic_permittivity": null, "refractive_index": null, "principal_refractive_indices": null, "birefringence": null, "reflectance_below_the_gap": null, "electronic_polarisability_Å3_per_formula_unit": null, "static_permittivity_tensor": null, "electronic_permittivity_tensor": null, "born_charges_e": null, "infrared_active_frequencies_cm-1": null, "permittivity_that_each_adds": null, "other_optical_frequencies_cm-1": null, "highest_polar_longitudinal_frequency_cm-1": null}, "structure": {"cell": {"a": 4.438, "c": 23.419}, "sites": [["Tl", "3a", 0, 0, 0], ["Sb", "3b", 0, 0, 0.5], ["Te", "6c", 0, 0, 0.2402]], "relaxed_in": "r²SCAN+rVV10", "starting_structure": "a measured one from the Crystallography Open Database"}, "ground_state": {"method": "r²SCAN+rVV10", "program": "dft", "energy_above_hull_meV_per_atom": 0, "magnetic_order": "none"}, "notes_on_the_results": {"notes": ["The numbers that follow are only as calculated, and are too unsure to count as results. In r²SCAN+rVV10 the least direct gap is only 0.20 eV, under our limit of 0.3 eV, below which the response to a field may not be converged.", "Electronic permittivity ε∞, with the ions held: 30.77 in the plane of a and b and 27.89 along c, with a mean of 29.81. Well below the gap and above the vibrations, the mean gives a refractive index of 5.460, and the birefringence is 0.266, with the lower index for a field along c. The least direct gap is only 0.20 eV in r²SCAN+rVV10, whose gaps are usually too narrow, so the electronic permittivity and the figures that grow with it may be too large. In our tests r²SCAN's ε∞ was 7% above measurement in GaAs, but 29% in Cu₂O, whose band edge has d states.", "Born charges in e, as means over directions: Tl +3.20 (principal values +2.30, +2.30 and +4.99), Sb +7.68 (principal values +3.96, +9.54 and +9.54), Te −5.44 (principal values −5.92, −5.92 and −4.47).", "Static permittivity, with the ions free and the cell held: 227 in the plane of a and b and 89.9 along c, with a mean of 181. Of the 151 that the ions add to the mean permittivity, 75.2 comes from the vibration at 51 cm⁻¹ (kinetic energy 78% Sb and 15% Tl), 55.3 from that at 48 cm⁻¹ (50% Tl and 49% Te) and 19.1 from that at 47 cm⁻¹ (60% Tl and 39% Te). The polar vibrations' mean frequency, weighted by what each adds and taken over inverse squares, is 50 cm⁻¹.", "Optical vibrations at Γ, without the longitudinal shift, in cm⁻¹: 47*, 48* (×2), 51* (×2), 102 (×2), 109, 134*. Those marked * are infrared-active. The lowest optical vibration's kinetic energy is 60% Tl and 39% Te, and the highest one's 78% Sb and 17% Te. With the field that a long polar wave brings, the highest frequency in any direction is 148 cm⁻¹, and that vibration's kinetic energy is 70% Sb and 30% Te.", "Spin–orbit coupling more than halves the gap in r²SCAN+rVV10, so these values, which leave it out, may be far off.", "The remaining notes are on the crystal's structure and ground state.", "Learned potentials relaxed some other structures of this formula and put them higher, and DFT didn't calculate them, so one may still be lower."]}, "run_times": {"this_property": ["r²SCAN+rVV10 finite-difference Γ-point phonons with their ground state (4 atoms, 338 k-points): 18 s on 16 vCPUs (AMD EPYC).", "r²SCAN DFPT permittivity and Born charges with their ground state (4 atoms, 338 k-points, further k-points of its own for the field's response): 37 s on 16 vCPUs (AMD EPYC).", "Together these used 15 vCPU-minutes."]}}